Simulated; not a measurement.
{"series": "Ru(PF3)2* → Ru(PF3)* + PF3*, on the clean faces of conductors", "what_changes": "the face", "about": "These values are gathered from the members' own records, and the series may have further members that aren't given here. A pair of members is compared in the methods that have both. The methods disagree on it if two put it in opposite orders, each by more than any stated margin, and it's otherwise too close to tell if one is within that margin. Signs are counted likewise. A percentage is null where the mean size is within the margin. Agreement between methods doesn't show that they're right.", "quantities": [{"quantity": "the reaction's energy, in eV"}, {"quantity": "the barrier, as the rise from the reactants to the highest of them, the top and the products, in eV", "methods_and_checks": ["Plane-wave PAW DFT. rev-vdW-DF2 made the structures and vibrations, from starts that learned potentials proposed, and r²SCAN+rVV10, optB88-vdW and RPBE are single points on those structures. optB88-vdW is close kin to rev-vdW-DF2, so their agreement shows little, and RPBE has no dispersion, so it binds large fragments too weakly. A star marks what is adsorbed. Each fragment is alone in its cell on a clean face, where a film that grows is crowded and rough. Energies are electronic, with no zero-point energy unless they say so. Against 15 barriers of small molecules on Ru, Rh, Ir and NiAl, derived from measurements (three are those of functionals that match molecular beams, one of them RPBE), the mean absolute error was 0.41 eV (46% of the mean size) in rev-vdW-DF2, 0.50 (55%) in r²SCAN+rVV10, 0.35 (39%) in optB88-vdW and 0.16 (18%) in RPBE. On average rev-vdW-DF2 put the 7 from the gas 0.56 eV (77%) too low, the 5 splittings on the surface 0.29 eV (31%) too low and the 3 recombinations 0.28 eV (22%) too high. In rev-vdW-DF2, 29 differences between them of over 0.2 eV (0.87 on average) were 58% off, and 86% had the right sign. So rev-vdW-DF2 missed our pass mark (0.2 eV and 25%, with differences under 50% off and 85% right in sign). RPBE met it. Trends between faces are barely tested. No measured case had a halogen, a precursor or a large ligand, or was on Mo or a silicide. In all 26 whole reactions that were checked against tabulated enthalpies (of metal halides, carbonyls and RuO₄), all four methods put the way from the gaseous precursor to the film too far uphill, by a mean 1.6 to 1.9 eV a molecule (47% to 57% of the mean size). Their spread doesn't show this error, and how it's shared among the steps is unknown."], "members": [{"member": "CsCl-type RuSi(110)", "note": "The Ru–F distance is already 2.56 Å in the minimum before this saddle, which is past what counts as a bond. ", "r²SCAN+rVV10": 1.45, "optB88-vdW": 1.25, "RPBE": 1.26}, {"member": "Ru(0001)", "note": "Ru(PF3)2* has a ligand that touches its Ru only by another atom than the usual P, which is 3.06 Å away. Ru(PF3)* has a ligand that touches its Ru only by another atom than the usual P, which is 3.43 Å away. Ru(PF3)* is 0.45 eV higher in rev-vdW-DF2 in the lowest pose found with no bond past the usual limit. ", "r²SCAN+rVV10": 0.47, "optB88-vdW": 0.35, "RPBE": 0.31}, {"member": "RuAl(100)", "rev-vdW-DF2": 1.96, "r²SCAN+rVV10": 2.31, "optB88-vdW": 1.87, "RPBE": 1.79}, {"member": "RuAl(110)", "note": "Ru(PF3)2* has a pose 0.21 eV lower in rev-vdW-DF2 that counts as broken, though its Ru–F distance is only 2.61 Å, so its energy depends on where a bond is taken to end.", "rev-vdW-DF2": 0.44, "r²SCAN+rVV10": 0.48, "optB88-vdW": 0.42, "RPBE": 0.41}]}]}